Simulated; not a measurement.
{"material": "amorphous SiO₂/largely crystalline HfO₂ with an oxide layer of 50% Be and 50% Ra", "family": "dipole layers between amorphous silica and largely crystalline hafnia", "design": {"dopant": "Ra", "codopant": "Be", "share": 50}, "added_cations_1e14_per_cm2": {"Be": 3.63, "Ra": 3.63}, "method": "Learned potentials made this structure. NEP89 quenched the two films, and PET-MAD relaxed them, and then, with every mass set to 25 u, melted the middle of the stack at 5000 K, held it at 3200 K for 4.5 ps, cooled it to 1400 K in 9 ps and then to 100 K, and relaxed it. r²SCAN at 500 eV (PAW, Γ point, dipole correction) then relaxed it for up to 12 steps, towards 0.12 eV/Å. Atoms tagged 0 stayed where the potentials put them, and those tagged 2 moved as one body. The undoped stacks' and crystalline oxides' values were calculated beforehand in the DFT code, with the same PAW files. A threshold shift is the vacuum step of a blank, which is the same stack with a layer of HfO₂, less this stack's.", "check_against_measurements": "This method missed its check: for six elements, differences between mean shifts were 0.32 V off, where 0.25 was allowed and predicting no change gives 0.44. That supports a large change's direction, and not its size. The other quantities are unchecked. No measured shift was compared for Be. No measured shift was compared for Ra.", "limits": "There is no silicon channel, gate metal or fixed charge, and the layer was put at the interface by hand. The potentials have no explicit long-range electrostatics. PET-MAD's energies favour large dipoles more than r²SCAN's do, so it probably exaggerates differences between layers. The slab's free faces can set its gap. The melt's height is fixed by an assumed volume for each oxide, which the added thickness mostly repeats.", "note": "This is one small glass. Its step scatters from glass to glass by 0.6 to 1.2 V, depending on the layer, so only the mean of many is a prediction. A state's shares are as the DFT code divides it among the atoms, and another division would give other shares.", "zero_of_the_shifts": "The blank only adds HfO₂ to HfO₂, which should shift nothing, yet its vacuum step lies 0.26 ± 0.05 V from that of the stack with no layer, for an unknown cause. So the zero of these shifts is unsure by about that much, and those from the blank were mostly more negative than the measured ones.", "threshold_shift_of_all_cells_V": {"mean": -0.628, "standard_error": 0.077, "cells": 128, "mean_from_the_stack_with_no_layer": -0.363}, "r2SCAN": {"vacuum_step_hafnia_less_silica_eV": -0.127, "slab_gap_eV": 3.577, "highest_filled_state_shares": {"O": 0.92, "Si": 0.0, "Hf": 0.06, "Be": 0.0, "Ra": 0.02}, "lowest_empty_state_shares": {"O": 0.68, "Si": 0.24, "Hf": 0.01, "Be": 0.03, "Ra": 0.04}, "threshold_shift_V": -1.553, "largest_force_left_eV_per_angstrom": 0.412, "dopants": {"Be": {"effective_coordination_number": 3.07, "oxygen_bond_angstrom": 1.547, "share_of_its_oxygens_on_Si": 0.55, "share_of_its_oxygens_on_Hf": 0.45}, "Ra": {"effective_coordination_number": 5.58, "oxygen_bond_angstrom": 2.823, "share_of_its_oxygens_on_Si": 0.36, "share_of_its_oxygens_on_Hf": 0.68}}, "Si_O_Si_bridges": 44, "oxygens_on_one_Si": 8, "O_O_bonds": 0}, "structure_from_the_learned_potentials": {"cell_angstrom": [10.5, 10.5, 29.0], "elements": "O O Si O O Si O Si Si O O O Si O O O O O O O O O O Si O O O O O Si Si O Si Si O O O O Si O O O O Si Si O Si Si Si O O Si Si O Si O O O Si O O O Si O Si O O Si O O O Si O O Hf O O O Hf O Hf O O O O O O Hf O O Hf O O O O O Hf O Hf O Hf O Hf O Hf Hf O Hf Hf Hf O Hf O O Hf O O Hf O Hf O Hf O O O O O O O O Hf Hf O Hf O O O O Hf O Hf O O O Be O Be O Ra Be O Ra O O Be O O O Ra Ra", "tags": "1011100100000111101111000110011001011110001000101000001011010010000110101212212112111221121111211222112222122221212121221122122111121112222112121111111111111111", "positions_angstrom": [[10.057, 2.58, 13.635], [4.267, 9.809, 8.851], [3.151, 1.16, 12.196], [3.91, 0.877, 16.035], [9.773, 1.214, 11.445], [1.011, 0.326, 6.804], [6.202, 9.382, 6.93], [8.408, 0.363, 11.838], [4.406, 6.244, 7.272], [1.91, 1.123, 5.702], [3.037, 5.492, 7.663], [6.726, 3.792, 5.243], [10.164, 8.204, 6.691], [1.176, 6.589, 9.922], [7.143, 1.168, 11.127], [2.442, 10.234, 12.72], [8.327, 3.371, 11.657], [7.624, 4.59, 7.661], [2.389, 8.966, 10.4], [6.23, 1.849, 15.396], [4.277, 1.428, 13.357], [3.276, 0.824, 10.562], [8.337, 10.475, 7.921], [10.288, 6.881, 9.232], [7.386, 8.302, 8.969], [2.123, 3.842, 9.498], [8.4, 9.364, 11.269], [5.408, 3.419, 7.524], [9.9, 5.67, 8.226], [3.013, 8.889, 11.991], [5.699, 7.621, 12.532], [10.489, 1.35, 7.509], [3.357, 1.663, 6.229], [1.839, 3.761, 11.082], [8.288, 2.269, 6.589], [0.258, 3.806, 11.319], [3.684, 6.76, 10.459], [2.232, 2.464, 12.041], [7.894, 8.041, 10.475], [9.252, 4.658, 5.739], [2.946, 2.609, 7.51], [0.332, 9.541, 6.078], [2.562, 4.876, 12.028], [2.288, 4.052, 7.838], [7.985, 3.82, 6.271], [8.599, 2.178, 9.225], [7.588, 2.59, 10.438], [4.647, 9.438, 7.31], [2.848, 10.248, 9.402], [0.233, 6.815, 6.056], [1.908, 10.267, 8.028], [6.268, 4.406, 8.514], [8.918, 1.454, 7.827], [4.84, 5.424, 5.906], [4.624, 1.915, 14.974], [10.433, 8.205, 8.305], [4.626, 8.85, 12.16], [6.442, 3.621, 9.917], [7.622, 9.087, 7.584], [9.149, 7.038, 10.374], [4.16, 0.255, 6.457], [5.475, 5.844, 8.481], [9.785, 2.76, 12.057], [4.175, 7.852, 7.063], [10.364, 5.351, 6.694], [8.543, 8.26, 6.531], [1.026, 4.237, 6.837], [3.354, 6.247, 11.923], [4.755, 6.248, 12.755], [4.233, 2.712, 5.313], [6.677, 7.371, 11.282], [5.255, 3.833, 5.928], [5.548, 5.879, 18.129], [6.646, 0.761, 23.697], [6.866, 2.451, 19.645], [6.649, 4.261, 23.707], [1.395, 0.759, 23.698], [8.278, 9.588, 18.049], [2.691, 9.502, 23.328], [3.002, 9.485, 17.945], [6.955, 6.066, 19.598], [9.416, 2.509, 21.938], [3.028, 5.81, 18.037], [0.275, 0.765, 20.103], [7.922, 2.048, 17.593], [9.088, 7.761, 23.75], [6.694, 6.008, 21.745], [4.162, 4.233, 18.605], [0.104, 2.492, 18.165], [6.691, 9.511, 21.74], [1.663, 6.028, 19.627], [2.95, 2.635, 18.033], [2.837, 7.73, 19.726], [5.561, 7.744, 20.007], [6.695, 2.517, 21.743], [9.649, 8.077, 16.234], [9.545, 4.505, 18.257], [1.443, 6.005, 21.745], [2.693, 2.505, 23.331], [6.647, 7.762, 23.699], [6.888, 9.49, 19.613], [0.278, 4.3, 20.029], [7.942, 9.508, 23.324], [4.163, 9.504, 21.938], [0.029, 0.759, 22.224], [7.944, 2.507, 23.328], [4.105, 3.438, 15.138], [7.943, 6.008, 23.33], [2.692, 6.003, 23.333], [0.028, 7.758, 22.224], [3.836, 7.755, 23.755], [4.13, 0.703, 18.203], [3.841, 4.253, 23.757], [9.328, 3.932, 16.355], [5.277, 7.755, 22.228], [0.315, 7.767, 20.023], [4.166, 6.005, 21.945], [9.538, 0.688, 18.457], [1.395, 7.755, 23.7], [0.032, 4.258, 22.228], [5.531, 4.167, 20.113], [1.695, 9.455, 19.639], [9.088, 0.755, 23.749], [9.414, 9.509, 21.932], [5.481, 0.818, 19.977], [3.836, 0.75, 23.751], [1.446, 2.515, 21.744], [5.528, 2.559, 17.962], [2.769, 0.762, 19.727], [0.353, 6.052, 18.04], [4.282, 7.719, 18.192], [5.282, 4.257, 22.232], [5.543, 9.554, 18.054], [1.587, 2.522, 19.642], [2.794, 4.233, 20.04], [4.168, 2.508, 21.944], [1.441, 9.506, 21.741], [9.091, 4.256, 23.751], [5.277, 0.755, 22.225], [8.054, 7.798, 19.782], [9.516, 7.803, 18.16], [1.398, 4.258, 23.706], [8.016, 4.147, 19.574], [9.416, 6.008, 21.941], [9.355, 1.354, 14.301], [6.457, 7.778, 13.906], [8.968, 2.471, 16.454], [4.187, 7.566, 16.237], [1.748, 8.751, 15.66], [6.547, 2.151, 16.857], [2.438, 7.501, 12.626], [7.401, 9.514, 15.526], [8.27, 6.107, 17.978], [8.081, 0.814, 19.882], [2.416, 7.354, 9.921], [0.35, 9.62, 18.118], [8.432, 0.401, 13.46], [9.555, 1.192, 15.822], [1.451, 3.284, 15.572], [5.755, 5.646, 15.39]]}, "structure_after_r2SCAN": {"cell_angstrom": [10.5, 10.5, 29.0], "elements": "O O Si O O Si O Si Si O O O Si O O O O O O O O O O Si O O O O O Si Si O Si Si O O O O Si O O O O Si Si O Si Si Si O O Si Si O Si O O O Si O O O Si O Si O O Si O O O Si O O Hf O O O Hf O Hf O O O O O O Hf O O Hf O O O O O Hf O Hf O Hf O Hf O Hf Hf O Hf Hf Hf O Hf O O Hf O O Hf O Hf O Hf O O O O O O O O Hf Hf O Hf O O O O Hf O Hf O O O Be O Be O Ra Be O Ra O O Be O O O Ra Ra", "tags": "1011100100000111101111000110011001011110001000101000001011010010000110101212212112111221121111211222112222122221212121221122122111121112222112121111111111111111", "positions_angstrom": [[9.854, 2.716, 13.67], [4.267, 9.809, 8.851], [2.9, 1.266, 12.029], [3.465, 1.266, 15.633], [9.756, 1.336, 11.439], [1.011, 0.326, 6.804], [6.202, 9.382, 6.93], [8.416, 0.414, 11.773], [4.406, 6.244, 7.272], [1.91, 1.123, 5.702], [3.037, 5.492, 7.663], [6.726, 3.792, 5.243], [10.164, 8.204, 6.691], [1.173, 6.589, 9.912], [7.115, 1.136, 11.029], [2.325, 10.298, 12.595], [8.218, 3.396, 11.637], [7.624, 4.59, 7.661], [2.357, 8.993, 10.358], [5.663, 2.559, 14.993], [4.012, 1.757, 13.073], [3.184, 0.918, 10.433], [8.337, 10.475, 7.921], [10.288, 6.881, 9.232], [7.386, 8.302, 8.969], [1.948, 3.854, 9.441], [8.531, 9.426, 11.167], [5.408, 3.419, 7.524], [9.9, 5.67, 8.226], [2.947, 8.925, 11.977], [5.632, 7.706, 12.493], [10.489, 1.35, 7.509], [3.357, 1.663, 6.229], [1.65, 3.856, 11.023], [8.288, 2.269, 6.589], [0.089, 4.072, 11.394], [3.678, 6.788, 10.342], [1.824, 2.432, 11.828], [7.925, 8.091, 10.474], [9.252, 4.658, 5.739], [2.946, 2.609, 7.51], [0.332, 9.541, 6.078], [2.594, 4.862, 11.898], [2.288, 4.052, 7.838], [7.985, 3.82, 6.271], [8.599, 2.178, 9.225], [7.546, 2.581, 10.413], [4.647, 9.438, 7.31], [2.836, 10.253, 9.375], [0.233, 6.815, 6.056], [1.908, 10.267, 8.028], [6.268, 4.406, 8.514], [8.918, 1.454, 7.827], [4.84, 5.424, 5.906], [4.038, 2.434, 14.65], [10.433, 8.205, 8.305], [4.556, 8.93, 12.108], [6.396, 3.603, 9.893], [7.622, 9.087, 7.584], [9.137, 7.035, 10.359], [4.16, 0.255, 6.457], [5.475, 5.844, 8.481], [9.706, 2.875, 12.078], [4.175, 7.852, 7.063], [10.364, 5.351, 6.694], [8.543, 8.26, 6.531], [1.026, 4.237, 6.837], [3.356, 6.263, 11.81], [4.753, 6.295, 12.625], [4.233, 2.712, 5.313], [6.677, 7.506, 11.281], [5.255, 3.833, 5.928], [4.704, 6.307, 17.518], [5.766, 1.151, 23.175], [6.07, 2.854, 19.176], [5.769, 4.651, 23.185], [0.515, 1.149, 23.176], [7.425, 9.928, 17.509], [1.81, 9.892, 22.806], [2.153, 9.989, 17.476], [6.037, 6.488, 19.088], [8.536, 2.899, 21.416], [2.145, 6.116, 17.455], [-0.584, 1.171, 19.572], [7.236, 2.643, 17.264], [8.208, 8.151, 23.228], [5.814, 6.398, 21.223], [3.352, 4.628, 18.05], [-0.767, 2.927, 17.632], [5.811, 9.901, 21.218], [0.843, 6.411, 19.122], [2.152, 3.006, 17.516], [1.969, 8.107, 19.094], [4.682, 8.125, 19.519], [5.815, 2.908, 21.221], [9.027, 8.274, 15.758], [8.688, 4.884, 17.887], [0.563, 6.395, 21.223], [1.813, 2.895, 22.809], [5.767, 8.152, 23.177], [6.022, 9.827, 19.091], [-0.57, 4.662, 19.558], [7.062, 9.898, 22.802], [3.283, 9.894, 21.416], [-0.851, 1.149, 21.702], [7.063, 2.897, 22.806], [3.355, 3.876, 14.763], [7.063, 6.398, 22.808], [1.812, 6.393, 22.811], [-0.852, 8.148, 21.702], [2.956, 8.145, 23.233], [3.322, 1.115, 17.753], [2.961, 4.643, 23.235], [8.628, 4.389, 15.894], [4.397, 8.145, 21.706], [-0.53, 8.138, 19.526], [3.285, 6.396, 21.423], [8.668, 1.006, 17.947], [0.515, 8.145, 23.178], [-0.848, 4.648, 21.706], [4.663, 4.606, 19.592], [0.861, 9.864, 19.127], [8.208, 1.146, 23.227], [8.534, 9.899, 21.41], [4.621, 1.212, 19.456], [2.956, 1.14, 23.229], [0.565, 2.905, 21.222], [4.798, 3.007, 17.492], [1.913, 1.191, 19.275], [-0.483, 6.376, 17.586], [3.362, 8.111, 17.501], [4.402, 4.648, 21.71], [4.704, 9.88, 17.522], [0.752, 2.904, 19.105], [1.958, 4.619, 19.494], [3.288, 2.898, 21.422], [0.561, 9.896, 21.219], [8.211, 4.646, 23.229], [4.397, 1.146, 21.703], [7.186, 8.164, 19.265], [8.72, 8.169, 17.633], [0.518, 4.648, 23.184], [7.151, 4.602, 19.204], [8.536, 6.398, 21.419], [8.973, 1.556, 14.271], [6.332, 7.903, 13.874], [8.647, 2.908, 16.31], [2.967, 8.128, 15.635], [0.793, 9.566, 15.196], [5.923, 2.71, 16.47], [2.388, 7.49, 12.489], [6.296, 10.124, 15.11], [7.412, 6.453, 17.476], [7.196, 1.15, 19.374], [2.393, 7.393, 9.893], [-0.491, 9.967, 17.64], [8.302, 0.476, 13.372], [8.813, 1.431, 15.752], [0.906, 4.825, 15.211], [6.078, 5.606, 15.151]]}, "run_times": ["melt and quench of 2 cells with the learned potential PET-MAD, 64 runs (160 atoms): 2,158 to 6,108 s each on 4 vCPUs (AMD EPYC, Intel Xeon).", "r²SCAN relaxation, 128 runs (160 atoms): 242 to 1,417 s each on 16 vCPUs (AMD EPYC, Intel Xeon).", "HSE06 single point, 4 runs (160 atoms): 644 to 973 s each on 16 vCPUs (AMD EPYC, Intel Xeon)."]}